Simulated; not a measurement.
{"formula": "EuRh3C", "space_group": "Pm-3m", "property": "orbital make-up of the electronic states", "method": {"name": "r²SCAN, with Löwdin's projections of the states", "program": "our DFT code", "known_error": "In our tests on 61 crystals, our DFT code and VASP agreed within 0.05 eV on a centre and 1 point on a share nine times in ten, but another choice of orbitals often changes a share by 10 to 60% of itself, and typically moves a centre by 0.1 eV, or by 0.3 for an early metal's d and 0.7 for a metal's p."}, "notes": ["Our DFT code projects the states on free atoms' orbitals, made orthogonal by Löwdin's method, and our own script averages over energy, so counts and shares are approximate.", "A shell's centre is the mean energy of the middle 80% of its filled states, over all its element's atoms, and its marks are the means around their 10% and 90% points. Its count includes its share of the bonds, so a formally empty shell has one too.", "Energies are from the Fermi level, and states are counted down to −12 eV, or −17 for Eu 5d and C 2p. A shell may have gaps between its marks, so its centre is a mean and needn't be a level. Weight in a distant band can pull a mark far out, and the centre too.", "Densities of states are of both spins, and are converged to about 5%, except beside narrow peaks and in dips. Those at the Fermi level are averaged over about 0.1 eV, so beside a steep edge they take in its tail.", "The rest of the states lies in shells that aren't named, such as most elements' outer s, or in no orbital, as between the atoms. Most metals' empty p shells aren't projected on, so their neighbours' counts and shares take in part of that weight.", "The d shell of Eu is wide enough to take in part of the neighbours' states, so its weight in the filled states and at the Fermi level can be too high.", "These states are calculated without spin–orbit coupling, which would split Eu 4f.", "The remaining notes are on the crystal's structure and ground state.", "r²SCAN puts Eu's filled 4f levels too high, which narrows the gap of a compound of divalent Eu or closes it, and its volume can be 5% too small. It also binds trivalent Eu too weakly, by about 0.6 eV for each Eu atom beyond its usual error, in our test against measurement.", "r²SCAN can choose the wrong magnetic order in a metal."], "structure": {"cell": {"a": 4.184}, "sites": [["Eu", "1a", 0, 0, 0], ["Rh", "3c", 0, 0.5, 0.5], ["C", "1b", 0.5, 0.5, 0.5]], "relaxed_in": "r²SCAN", "starting_structure": "a calculated one from the Materials Project"}, "values": {"filled_shells": {"Eu 5d": {"electrons_per_atom": 1.9, "centre_eV": -2.9, "lower_mark_eV": -5.7, "upper_mark_eV": -1.1}, "Eu 4f": {"electrons_per_atom": 6.5, "centre_eV": -0.7, "lower_mark_eV": -1.4, "upper_mark_eV": -0.3}, "Rh 4d": {"electrons_per_atom": 8.1, "centre_eV": -2.49, "lower_mark_eV": -5.0, "upper_mark_eV": -0.7}, "C 2p": {"electrons_per_atom": 3.1, "centre_eV": -5.42, "lower_mark_eV": -6.9, "upper_mark_eV": -2.5}}, "states_at_the_fermi_level_per_eV_per_atom": 1.37, "mean_states_per_eV_per_atom_in_ranges_from_the_fermi_level": {"−1.5 to 0 eV": 1.64, "−0.3 to 0 eV": 1.2, "0 to 0.3 eV": 0.61, "0 to 1.5 eV": 0.51}, "shares_at_the_fermi_level_percent": {"Eu 4f": 53, "Rh 4d": 43, "Eu 5d": 1, "C 2p": 1, "the rest": 2}, "states_at_the_fermi_level_per_eV_per_atom_of_its_element": {"Eu 5d": 0.086, "Eu 4f": 3.63, "Rh 4d": 0.99, "C 2p": 0.039}}, "ground_state": {"method": "r²SCAN", "program": "our DFT code", "energy_above_hull_meV_per_atom": 24, "magnetic_order": "antiferromagnetic"}, "notes_on_the_results": {"notes": ["Within 1.5 eV of the Fermi level the density of states, per eV and atom and averaged over about 0.1 eV, is highest (2.74) at −0.90 eV. It stays above half of that from −1.03 to −0.73 eV. Within 1.5 eV of the Fermi level it is lowest (0.12) at +0.30 eV."]}, "run_times": {"this_property": ["Our DFT code, r²SCAN single point with density of states (10 atoms, 324 k-points, 1,936-point k-mesh for the density of states, spin-polarised): 60 s on 16 vCPUs (AMD EPYC)."]}}